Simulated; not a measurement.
{"formula": "C30H24F6N8O8S2Zn", "space_group": "P-1", "property": "relaxed structure and formation energy", "method": {"name": "r²SCAN+rVV10", "program": "dft", "known_error": "On molecular and organic crystals with hydrogen in our tests, none with a Hubbard U, it put 14 formation energies 0.1 eV per atom below their measured enthalpies, and made volumes 5% too small, on average. Its competing phases and elements may have used any of our builds. Put on one zero, their energies agreed within 0.13 meV per atom in nine of ten, but about one magnetic run in fifty ended in another state."}, "notes": ["The hull is built from a list of measured and predicted phases of these elements, in the same method. Most of those were relaxed by a learned potential and then loosely by DFT, which in a few left the potential's cell as it was.", "The formation energy leaves out zero-point energy, which matters with so much hydrogen, and in our tests those of compounds rich in N–H bonds lay 0.06 to 0.19 eV per atom below their measured enthalpies.", "The cohesive energy is relative to free atoms, and not to free molecules.", "An organic compound can lie far above the hull and still keep, since its bonds change only over high barriers.", "The groups are judged by their atoms' distances, and leave out bonds to metals.", "A label such as C1 counts that element's sites, in the structure's order.", "Our list of phases has no other structure of this formula, so none was compared."], "caution": "Some of these results are doubtful; see the notes after them.", "structure": {"cell": {"a": 8.06, "b": 10.522, "c": 11.404, "alpha": 116.39, "beta": 95.01, "gamma": 106.17}, "sites": [["Zn", "1a", 0, 0, 0], ["C", "2i", 0.0729, 0.8786, 0.7273], ["C", "2i", 0.1667, 0.0133, 0.2684], ["C", "2i", 0.1855, 0.8054, 0.6485], ["C", "2i", 0.1516, 0.4262, 0.8195], ["C", "2i", 0.1962, 0.7557, 0.5155], ["C", "2i", 0.163, 0.3608, 0.1284], ["C", "2i", 0.2507, 0.8542, 0.8681], ["C", "2i", 0.2684, 0.9891, 0.357], ["C", "2i", 0.2936, 0.8991, 0.0962], ["C", "2i", 0.2987, 0.7914, 0.7382], ["C", "2i", 0.3246, 0.6913, 0.4754], ["C", "2i", 0.3849, 0.915, 0.3104], ["C", "2i", 0.3979, 0.8697, 0.179], ["C", "2i", 0.4264, 0.7272, 0.699], ["C", "2i", 0.4382, 0.6779, 0.5656], ["O", "2i", 0.1138, 0.1703, 0.6085], ["O", "2i", 0.2059, 0.2261, 0.0665], ["O", "2i", 0.2476, 0.2143, 0.8286], ["O", "2i", 0.4168, 0.3539, 0.7274], ["N", "2i", 0.0545, 0.0912, 0.326], ["N", "2i", 0.1134, 0.9074, 0.8544], ["N", "2i", 0.175, 0.9692, 0.1401], ["N", "2i", 0.3255, 0.8512, 0.97], ["H", "2i", 0.0658, 0.12, 0.4255], ["H", "2i", 0.0441, 0.3505, 0.0654], ["H", "2i", 0.1096, 0.767, 0.4456], ["H", "2i", 0.137, 0.3757, 0.225], ["H", "2i", 0.2401, 0.2206, 0.9849], ["H", "2i", 0.2518, 0.0283, 0.4588], ["H", "2i", 0.2748, 0.4591, 0.1456], ["H", "2i", 0.34, 0.653, 0.3733], ["H", "2i", 0.4645, 0.892, 0.375], ["H", "2i", 0.4878, 0.8124, 0.1371], ["H", "2i", 0.4615, 0.3703, 0.4697], ["H", "2i", 0.514, 0.7179, 0.7703], ["S", "2i", 0.2448, 0.2761, 0.7373], ["F", "2i", -0.0116, 0.3673, 0.8331], ["F", "2i", 0.1368, 0.4933, 0.7453], ["F", "2i", 0.2552, 0.531, 0.9418]], "relaxed_in": "r²SCAN+rVV10", "before_relaxation": {"source": "a measured one from the Crystallography Open Database", "space_group": "P-1", "cell": {"a": 8.252, "b": 10.877, "c": 11.5, "alpha": 117.12, "beta": 95.38, "gamma": 106.1}, "sites": [["Zn", "1a", 0, 0, 0], ["C", "2i", 0.0682, 0.8778, 0.7266], ["C", "2i", 0.1653, 0.0158, 0.2692], ["C", "2i", 0.1798, 0.8065, 0.6483], ["C", "2i", 0.1856, 0.4251, 0.8262], ["C", "2i", 0.1906, 0.7582, 0.5155], ["C", "2i", 0.2035, 0.3589, 0.1537], ["C", "2i", 0.243, 0.8555, 0.8679], ["C", "2i", 0.2632, 0.9909, 0.3562], ["C", "2i", 0.2876, 0.9035, 0.0974], ["C", "2i", 0.2899, 0.7938, 0.7376], ["C", "2i", 0.3168, 0.6962, 0.4767], ["C", "2i", 0.3756, 0.9182, 0.3094], ["C", "2i", 0.3885, 0.8743, 0.1787], ["C", "2i", 0.4158, 0.7324, 0.6996], ["C", "2i", 0.4266, 0.6834, 0.5664], ["O", "2i", 0.1121, 0.1711, 0.6129], ["O", "2i", 0.2038, 0.2171, 0.0612], ["O", "2i", 0.2559, 0.2095, 0.8256], ["O", "2i", 0.417, 0.3281, 0.7161], ["N", "2i", 0.0556, 0.0928, 0.3271], ["N", "2i", 0.1064, 0.9056, 0.853], ["N", "2i", 0.1729, 0.9733, 0.141], ["N", "2i", 0.3181, 0.8547, 0.9694], ["H", "2i", 0.062, 0.114, 0.406], ["H", "2i", 0.1005, 0.3725, 0.1194], ["H", "2i", 0.1155, 0.767, 0.4542], ["H", "2i", 0.2006, 0.3664, 0.2416], ["H", "2i", 0.229, 0.222, 0.997], ["H", "2i", 0.2523, 0.0235, 0.4461], ["H", "2i", 0.3093, 0.4357, 0.1639], ["H", "2i", 0.3281, 0.6619, 0.3868], ["H", "2i", 0.443, 0.8985, 0.3659], ["H", "2i", 0.4658, 0.8244, 0.1444], ["H", "2i", 0.4889, 0.3596, 0.4636], ["H", "2i", 0.4909, 0.724, 0.7612], ["S", "2i", 0.2517, 0.2675, 0.7356], ["F", "2i", 0.0328, 0.3826, 0.8519], ["F", "2i", 0.1677, 0.4888, 0.7532], ["F", "2i", 0.301, 0.5251, 0.9428]]}}, "values": {"formation_energy_eV_per_atom": -0.405, "energy_above_hull_meV_per_atom": 271, "cohesive_energy_eV_per_atom": 4.98, "band_gap_eV": 1.68, "gap_is_direct": false, "least_direct_gap_eV": 1.72, "density_g_per_cm3": 1.79, "volume_Å3_per_atom": 10.21, "magnetic_order": "none", "covalent_groups_of_non_metals_per_formula_unit": {"C26H16N8": 1, "CF3O3S": 2, "CH4O": 2}, "dimensions_of_bonding": 0, "is_polar": false, "nearest_neighbours_Å": {"O–H": 0.98, "N–H": 1.02, "C–H": 1.08, "C–N": 1.28, "C–F": 1.33, "C–C": 1.38, "O–S": 1.44, "Zn–N": 1.97}, "neighbours": {"Zn": "4 N (2 at 1.97 and 2 at 2.23 Å, the nearest two 180° apart) and 2 O at 2.23 Å [ZnN₄O₂ octahedron, uneven bonds]", "C1, C2, C7 and C9": "2 N at 1.28 to 1.40 Å and 1 C at 1.40 to 1.47 Å", "C3 and C10": "3 C at 1.38 to 1.47 Å", "C4": "3 F (1 at 1.33 and 2 at 1.34 Å) and 1 S at 1.85 Å", "C5, C8, C11, C12, C13, C14 and C15": "1 H at 1.08 to 1.09 Å and 2 C at 1.38 to 1.40 Å (C–C–C 117 to 121°)", "C6": "3 H at 1.09 Å and 1 O at 1.43 Å", "O1, O3 and O4": "1 S at 1.44 to 1.46 Å", "O2": "1 H at 0.98 Å, 1 C at 1.43 Å and 1 Zn at 2.23 Å (C–O–Zn 120°)", "N1": "1 H at 1.02 Å and 2 C at 1.33 and 1.40 Å (C–N–C 132°)", "N2": "2 C at 1.33 and 1.40 Å (108° apart) and 1 Zn at 1.97 Å", "N3": "2 C at 1.34 and 1.36 Å (117° apart) and 1 Zn at 2.23 Å", "N4": "2 C at 1.28 and 1.37 Å (130° apart)", "H1": "1 N at 1.02 Å, facing 1 O at 1.88 Å (N–H···O 173°)", "H2, H3, H4, H6, H7, H8, H9, H10, H11 and H12": "1 C at 1.08 to 1.09 Å", "H5": "1 O at 0.98 Å, facing 1 O at 1.76 Å (O–H···O 165°)", "S": "3 O (1 at 1.44, 1 at 1.45 and 1 at 1.46 Å) and 1 C at 1.85 Å", "F1, F2 and F3": "1 C at 1.33 to 1.34 Å"}, "lowest_mixture_of_other_formulas": [{"formula": "C", "share_of_atoms": 0.31}, {"formula": "NH4HF2", "space_group": "Pmna", "share_of_atoms": 0.304, "formation_energy_eV_per_atom": -1.183, "structure_is_from": "the Materials Project"}, {"formula": "C3H3O3N3", "space_group": "C2/c", "share_of_atoms": 0.203, "formation_energy_eV_per_atom": -0.711, "structure_is_from": "the Materials Project"}, {"formula": "NH4HCO3", "space_group": "Pccn", "share_of_atoms": 0.127, "formation_energy_eV_per_atom": -0.965, "structure_is_from": "the Materials Project"}, {"formula": "ZnS", "space_group": "F-43m", "share_of_atoms": 0.025, "formation_energy_eV_per_atom": -0.973, "structure_is_from": "the Materials Project"}, {"formula": "CO2", "space_group": "Pa-3", "share_of_atoms": 0.019, "formation_energy_eV_per_atom": -1.384, "structure_is_from": "the Materials Project"}, {"formula": "S", "share_of_atoms": 0.013}], "energy_above_that_mixture_meV_per_atom": 271}, "measured": ["Measured at 160 K: a = 8.252 Å, b = 10.877 Å, c = 11.500 Å, α = 117.12°, β = 95.38° and γ = 106.10° (Inorganic Chemistry, 2012; COD 4329571). The relaxed volume is 5.4% smaller. In the measured cell, the relaxed fractional coordinates put the farthest atom 0.64 Å from its measured place."], "notes_on_the_results": {"notes": ["DFT reaches this structure both by itself and after a learned potential has taken the relaxation's first steps. No distortion of lower symmetry was looked for, except any that an order of spins or orbitals brings, so the crystal may be unstable against one.", "The crystal's relaxation moved far from the starting structure.", "Its volume ends 5% smaller than in the measured structure from which it began. The calculation leaves out thermal and zero-point expansion.", "The strongest bonds, judged by their lengths, form separate ZnC₂₈O₂N₈H₂₄ and CF₃SO₃ groups, and the shortest contact between those is O–H at 1.76 Å. Between atoms other than H it is O–O at 2.71 Å.", "The formation energy is relative to hcp Zn, graphite, O₂ molecules, N₂ molecules, H₂ molecules, orthorhombic S₈ and F₂ molecules.", "No moments survive from a start with parallel spins.", "The band gap is indirect, from the zone-boundary point k = (0.5, 0, 0) to the zone-boundary point k = (0.5, 0, −0.5). The least direct gap lies at the zone-boundary point k = (0.5, 0, −0.5). Here k is in the reciprocal axes of the conventional cell.", "In our tests on crystals of molecules, so narrow a gap in r²SCAN+rVV10 was typically 25 to 40% narrower than HSE06's, which may itself be too narrow."]}, "run_times": {"relaxation_and_ground_state": ["The learned potential PET-MAD, first guess at the structure, which DFT may not use (79 atoms): 74 s on 4 vCPUs (AMD EPYC).", "r²SCAN+rVV10 single point, 2 runs (79 atoms, 12 k-points, spin-polarised): 27 to 29 s each on 16 vCPUs (Intel Xeon).", "r²SCAN+rVV10 relaxation, 4 runs (79 atoms): from 18 s (12 k-points, 6 steps) to 94 s (12 k-points, 18 steps) on 16 vCPUs, summing to 3.5 min.", "r²SCAN+rVV10 single point with band energies, 2 runs (79 atoms, 12 k-points): 32 s (bands at 84 k-points) and 47 s (bands at 83 k-points) on 16 vCPUs (Intel Xeon).", "Together these used 96 vCPU-minutes."]}}